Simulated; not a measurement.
{"formula": "LaYO3", "space_group": "Pnma", "property": "point defect", "of": {"defect": "Y vacancy"}, "method": {"name": "r²SCAN supercell at one k-point, searched from several starting structures in PBEsol, corrected for its size, and set against HSE06's band edges, with the energies of the states that are stable or nearly so from a larger supercell of 200 atoms", "program": "VASP 6.6.1, with our DFT code for the band edges and the permittivity, and pydefect 0.10.1 for the correction", "known_error": "This sort of defect wasn't checked systematically, but donors' levels deeper than 0.1 eV were 0.4 eV from measured ones on average, and anion vacancies' 0.6 eV, and localised holes were up to 0.8 eV too deep; formation energies were 0.5 eV off for Schottky and Frenkel pairs, nearly all in halides, and a like calculation of neutral oxygen vacancies was 0.8 eV off; those tests had no larger supercell."}, "notes": ["Charges from +3 to −3 were calculated, in a supercell of 80 atoms whose images lie 11.8 Å apart. There, at one mean-value k-point, away from Γ, VASP relaxed 54 defect structures with PBEsol, and then, with r²SCAN, the best at each charge that the defect held. A relaxation stops, often at its first step in the second functional, once it is predicted to gain under 4 meV more in the first or 8 meV in the second, and that gain is counted. One that runs out of steps may have up to 50 meV left. The size correction (after Kumagai and Oba) uses a static permittivity of 29 to 58 by axis.", "The remaining notes are on the crystal's structure and ground state.", "The gap in r²SCAN is typically 20 to 30% too narrow, by our tests."], "caution": "Some of these results are doubtful; see the notes after them.", "structure": {"cell": {"a": 6.089, "b": 8.526, "c": 5.884}, "sites": [["La", "4c", 0.049, 0.25, 0.4843], ["Y", "4a", 0, 0, 0], ["O", "4c", 0.4405, 0.25, 0.6296], ["O", "8d", 0.1937, 0.569, 0.692]], "relaxed_in": "r²SCAN", "starting_structure": "a calculated one from the Materials Project"}, "values": {"host_band_gap_eV": 6.31, "stable_charges": null, "transition_levels": [{"charges": "+3/+2", "above_valence_band_eV": null, "below_conduction_band_eV": null}, {"charges": "+2/+1", "above_valence_band_eV": null, "below_conduction_band_eV": null}, {"charges": "+1/-2", "above_valence_band_eV": null, "below_conduction_band_eV": null}, {"charges": "-2/-3", "above_valence_band_eV": null, "below_conduction_band_eV": null}], "formation_energy_with_fermi_level_at_valence_band_top_eV": {"+3": 2.58, "+2": 3.34, "+1": 4.25, "0": 5.6, "-1": 6.99, "-2": null, "-3": 9.29}, "formation_energy_with_fermi_level_in_mid_gap_eV": -0.18, "growth_for_these_energies": {"favours_the_defect": "most", "chemical_potentials_from_elements_at_0_K_eV": {"Y": -8.03}, "in_equilibrium_with": ["the phases into which the crystal would decompose, in its place", "O₂ gas at 1000 K and 1 bar", "solid Y₂O₃ from the Materials Project"]}, "opposite_growth": {"chemical_potentials_from_elements_at_0_K_eV": {"Y": -0.47}, "in_equilibrium_with": ["the phases into which the crystal would decompose, in its place", "elemental La", "solid La₂O₃ from the Materials Project", "solid Y₂O₃ from the Materials Project"], "adds_to_formation_energy_eV": 7.56}, "unpaired_electrons": {"+3": 0, "+2": 1, "+1": 0, "-2": 1, "-3": 0}}, "ground_state": {"method": "r²SCAN", "program": "our DFT code", "energy_above_hull_meV_per_atom": 16, "magnetic_order": "none"}, "notes_on_the_results": {"notes": ["Aligned by the mean electrostatic potential, HSE06's valence-band top lies 0.73 eV below r²SCAN's, and its conduction-band bottom 0.56 eV above r²SCAN's, whose gap is 5.02 eV with the supercell's settings. Unless it is said below, a deep level stays put while those edges move, so its depth changes by that edge's shift.", "With r²SCAN, VASP also relaxed the states that are stable or nearly so in a larger supercell, of 200 atoms whose images lie 15.8 Å apart, and corrected them likewise. That changed their energies by +0.11 eV at +3, +0.06 eV at +2, +0.04 eV at +1, +0.07 eV at 0, +0.08 eV at −1, −0.15 eV at −2 and −0.31 eV at −3. The results include those changes, while the structures, the relaxation that follows a capture and the energy of any state that wasn't run there are the first cell's. Counting from the valence-band top, the first cell alone gave (+3/+2) at 0.81 eV; (+2/+1) at 0.93 eV; (+1/0) at 1.31 eV; (0/−3) at 1.36 eV. Not all of that is settled. A still larger cell might move (+1/−2) and the formation energy by up to as much again, either way.", "Not every state passed its checks in the larger supercell: at a charge of −2, not every run there finished and came to rest (in the form with the hole trapped). So that cell gives no settled energy at a charge of −2. Any figure for a trapped hole that failed has the first cell's binding, and is only rough. That leaves the list of stable charges and the levels (+1/−2) and (−2/−3) unsettled.", "The structure changes from the first supercell to the larger, by about 0.6 Å at a charge of +3, 0.4 Å at a charge of +2, 0.4 Å at a charge of +1, 0.5 Å at a charge of 0, 0.6 Å at a charge of −1, 0.7 Å at a charge of −2 and 0.6 Å at a charge of −3. So the energy at such a charge is that of the new form, while any structure that is described for it is the first cell's, which a larger crystal may not have.", "At so high a charge as −3, a cell of twice the volume isn't known to be more accurate than the first, so what rests on its change there is less sure.", "At the level (−2/−3) the hole is localised on a single O (one with 2 La and 1 Y neighbours). Its energy is taken from the orbital that it empties, in the distorted cell with that orbital filled, since r²SCAN would spread it out, and moves with the valence-band top from r²SCAN to HSE06.", "At a charge of −3, its 6 nearest O (at first 2.24 to 2.29 Å away) move about 0.2 Å outwards. At a charge of +1, one O atom nearby moves 2.0 Å, and then has 2 O at 1.47 Å. At a charge of +2, with one unpaired electron and 80% of the atoms' spin on three O, one O atom nearby moves 2.0 Å, into the empty site, and then has 2 O at 1.38 Å. At a charge of +3, one O atom nearby moves 2.6 Å, into the empty site, and then has 2 O at 1.42 to 1.51 Å, while one other O atom moves 2.1 Å, and 4 atoms have between them formed 3 O–O bonds of 1.42 to 1.51 Å. At a charge of −2 the defect has the localised hole. 70% of its orbital is on one O, with 14% on another O nearby. The first O's bond to Y, of 2.19 Å, lengthens by 0.10 Å, and its 2 bonds to La, of 2.21 to 2.36 Å, lengthen by between 0.11 and 0.20 Å.", "At a charge of −1 it or the atoms near it can rearrange, but the best such structure that was found seems to miss being stable by 0.27 eV (which isn't settled) where it comes nearest: one O atom nearby moves 1.7 Å, and then has 1 O at 1.49 Å.", "These energies put the crystal 16 meV per atom above its competing phases of other formulas, which is within the functional's error, so it is taken as level with them, which narrows the chemical potentials' range or fixes them.", "No figures are given for its capture of an electron at a charge of +1, since one of its two states has another structure in the larger supercell, but the atoms' relaxation between them was calculated only in the smaller one.", "At a charge of +3, +1 and 0 at least one starting structure didn't settle, or rearranged the whole cell, and is left out. At a charge of −1 or above, the vacancy's holes can bond the anions around it in many ways. So further starting structures brought those anions together, or moved one towards the empty site. The most promising new structures, if any, were also relaxed in r²SCAN, and count where it finds them clearly lower. A still lower one isn't ruled out. Much of the conduction-band bottom lies on La, whose 4f levels r²SCAN misplaces, so the defect's levels are less sure than usual.", "This method gives each carrier all of its band edge's move from r²SCAN to HSE06, or none of it, though a carrier may really take a part. Carriers that several atoms near the defect share, or that spread widely only in the larger supercell, are given none, which may leave the calculated state too low at a charge of +2 and 0. That leaves the list of stable charges and the levels (+3/+2) and (+2/+1) unsettled.", "By this method a hole also traps itself in the perfect crystal, by 0.43 eV, so no more than the rest of its depth binds it to the defect.", "These numbers aren't settled, and are only for information. The charges that came out stable are +3, +2, +1, −2 and −3. With the Fermi level at the valence-band top, the formation energy came out at 7.96 eV at a charge of −2. A localised carrier's energy is from an orbital of the distorted cell without it, and moves with its band edge from r²SCAN to HSE06. Counted from the valence-band top, the runs put the level (+3/+2) at 0.76 eV, the level (+2/+1) at 0.91 eV, the level (+1/−2) at 1.23 eV and the level (−2/−3) at 1.33 eV.", "O₂ is taken as no richer than at 1000 K and 1 bar, and all else is at 0 K. With the Fermi level less than 3.21 eV below the conduction-band bottom its energy is below zero, so it would form until it had pushed the Fermi level back.", "The charge +2 is stable by only 0.07 eV, which is within this method's error, so it may not be stable at all. Only the nearest neighbours are listed, so longer bonds may be left out. HSE06 often makes so wide a gap too narrow, by a few tenths of an eV or, in the widest, by over 2 eV, so levels may lie further from one edge or both than is given, and one just inside the true gap may be missed. The edges' error also passes into the formation energies of charged states, and of those with a shallow or localised carrier."]}, "run_times": {"this_property": ["Our DFT code, r²SCAN single point (20 atoms, 36 k-points): 6 s on 4 vCPUs (AMD EPYC 9R45).", "Our DFT code, HSE06 single point with band energies (20 atoms, 24 k-points, bands at 8 k-points): 1.9 min on 16 vCPUs (AMD EPYC).", "Our DFT code, r²SCAN single point with band energies (20 atoms, 64 k-points, bands at 4 k-points): 11 s on 4 vCPUs (AMD EPYC).", "Our DFT code, r²SCAN DFPT Γ-point phonons, permittivity and Born charges with their ground state (20 atoms, 36 k-points, further k-points of its own for the field's response): 5 s on one H100 GPU.", "pydefect, finite-size charge corrections, 71 runs: 2 to 5 s each on 4 vCPUs, summing to 2.9 min.", "Its runs, timed or not, include those on the perfect crystal, and any on an element, but not those behind its hull of competing phases."]}}